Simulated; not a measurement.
{"formula": "Ti4O3N", "space_group": "Pm-3m", "property": "Raman spectrum", "method": {"name": "harmonic modes at Γ, from force constants by displacements in r²SCAN", "program": "The DFT code, with our own scripts for the modes and their symmetries", "known_error": "In our tests on 8 metals, half of 23 measured Raman lines were met within 2.1%, but three were 13 to 15% off; none of those crystals had an imaginary mode at Γ."}, "notes": ["Scattering by magnons is left out.", "The k-points can move a metal's low modes far: in our tests a denser mesh raised one by half in one metal, and made a large imaginary one real in another.", "The remaining notes are on the crystal's structure and ground state.", "Without a U, r²SCAN can turn an insulating oxide or halide with moments into a metal.", "r²SCAN can give a metal moments that are too large, or that the real one lacks, and can choose the wrong order."], "caution": "Some of these results are doubtful; see the notes after them.", "values": {"lines_allowed_by_symmetry": 0, "strongest_line_cm-1": null, "strongest_line_percent_of_area": null, "strongest_line_efficiency_1e-9_per_cm_per_sr": null, "total_efficiency_1e-9_per_cm_per_sr": null, "lines": [], "optical_modes_by_where_symmetry_allows_them": {"infrared": "5T1u", "neither Raman nor infrared": "2T2u"}}, "structure": {"cell": {"a": 4.262}, "sites": [["Ti", "1a", 0, 0, 0], ["Ti", "3c", 0, 0.5, 0.5], ["O", "3d", 0.5, 0, 0], ["N", "1b", 0.5, 0.5, 0.5]], "relaxed_in": "r²SCAN", "starting_structure": "an ordered model of a disordered alloy, made by putting other elements into a structure from the Materials Project or the Crystallography Open Database and relaxing it with the learned potential PET-OMat"}, "ground_state": {"method": "r²SCAN", "program": "dft", "energy_above_hull_meV_per_atom": 207, "magnetic_order": "ferrimagnetic"}, "notes_on_the_results": {"notes": ["There is no first-order Raman line. Weaker scattering by pairs of phonons isn't calculated.", "No strongest line or area counts as a value, since the structure is unstable as calculated.", "An imaginary frequency means that in r²SCAN the crystal would distort along that vibration. Moving the atoms along the vibration at 251i cm⁻¹ would lower the space group to P4mm, R3m or Amm2, or further, depending on how its components are combined.", "An imaginary mode, T1u at 251i cm⁻¹, isn't Raman-active, and so isn't among the lines.", "Its harmonic spectrum, by frozen waves, has a mode of 248i cm⁻¹ at Γ, so the crystal may distort at 0 K, and all of this is for the undistorted structure. r²SCAN can invent an imaginary mode in a magnetic metal: in our test it gave a stable ferromagnet (hcp Co) a large one, in two programs."]}, "run_times": {"this_property": ["r²SCAN finite-difference Γ-point phonons with their ground state (8 atoms, 1,024 k-points, spin-polarised): 53 s on 16 vCPUs (AMD EPYC)."]}}